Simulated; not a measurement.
{"material": "amorphous SiO₂/largely crystalline HfO₂ with an oxide layer of 50% Al and 50% Ge", "family": "dipole layers between amorphous silica and largely crystalline hafnia", "design": {"dopant": "Ge", "codopant": "Al", "share": 50}, "added_cations_1e14_per_cm2": {"Al": 3.63, "Ge": 3.63}, "method": "Learned potentials made this structure. NEP89 quenched the two films, and PET-MAD relaxed them, and then, with every mass set to 25 u, melted the middle of the stack at 5000 K, held it at 3200 K for 4.5 ps, cooled it to 1400 K in 9 ps and then to 100 K, and relaxed it. r²SCAN at 500 eV (PAW, Γ point, dipole correction) then relaxed it for up to 12 steps, towards 0.12 eV/Å. Atoms tagged 0 stayed where the potentials put them, and those tagged 2 moved as one body. The undoped stacks' and crystalline oxides' values were calculated beforehand in the DFT code, with the same PAW files. A threshold shift is the vacuum step of a blank, which is the same stack with a layer of HfO₂, less this stack's.", "check_against_measurements": "This method missed its check: for six elements, differences between mean shifts were 0.32 V off, where 0.25 was allowed and predicting no change gives 0.44. That supports a large change's direction, and not its size. The other quantities are unchecked. Measured with Al alone, in other stacks: +40 mV for each 10¹⁴/cm² (Suarez-Segovia et al., IEEE Electron Device Letters), and +0.12 V for 0.56 nm of its oxide (Zheng et al., IEEE Transactions on Electron Devices, 2022). No measured shift was compared for Ge.", "limits": "There is no silicon channel, gate metal or fixed charge, and the layer was put at the interface by hand. The potentials have no explicit long-range electrostatics. PET-MAD's energies favour large dipoles more than r²SCAN's do, so it probably exaggerates differences between layers. The slab's free faces can set its gap. The melt's height is fixed by an assumed volume for each oxide, which the added thickness mostly repeats.", "note": "This is one small glass. Its step scatters from glass to glass by 0.6 to 1.2 V, depending on the layer, so only the mean of many is a prediction. A state's shares are as the DFT code divides it among the atoms, and another division would give other shares.", "zero_of_the_shifts": "The blank only adds HfO₂ to HfO₂, which should shift nothing, yet its vacuum step lies 0.26 ± 0.05 V from that of the stack with no layer, for an unknown cause. So the zero of these shifts is unsure by about that much, and those from the blank were mostly more negative than the measured ones.", "threshold_shift_of_all_cells_V": {"mean": 0.237, "standard_error": 0.084, "cells": 124, "mean_from_the_stack_with_no_layer": 0.502}, "r2SCAN": {"vacuum_step_hafnia_less_silica_eV": -3.039, "slab_gap_eV": 3.224, "highest_filled_state_shares": {"O": 0.96, "Si": 0.03, "Hf": 0.0, "Ge": 0.0, "Al": 0.01}, "lowest_empty_state_shares": {"O": 0.39, "Si": 0.0, "Hf": 0.61, "Ge": 0.0, "Al": 0.0}, "threshold_shift_V": 1.656, "largest_force_left_eV_per_angstrom": 1.568, "dopants": {"Al": {"effective_coordination_number": 4.47, "oxygen_bond_angstrom": 1.824, "share_of_its_oxygens_on_Si": 0.17, "share_of_its_oxygens_on_Hf": 0.83}, "Ge": {"effective_coordination_number": 4.06, "oxygen_bond_angstrom": 1.757, "share_of_its_oxygens_on_Si": 0.6, "share_of_its_oxygens_on_Hf": 0.27}}, "Si_O_Si_bridges": 41, "oxygens_on_one_Si": 14, "O_O_bonds": 0}, "structure_from_the_learned_potentials": {"cell_angstrom": [10.5, 10.5, 29.0], "elements": "O O O O O O O O Si O Si O O O Si O Si O O Si O Si O O Si Si Si O O O Si O O O Si O Si O O O Si O O O O O O O O Si Si Si Si O Si O O O O Si O O Si O Si O Si O O O Si Si Hf O O Hf Hf O O O O Hf O O O O O Hf O Hf O O O O Hf O O Hf O Hf O Hf O O O O O O Hf O O O O Hf Hf Hf O Hf O O Hf O O O Hf O Hf O O O Hf Hf O O Hf O Hf O O O Hf O Hf O O O O Ge O Al O Al O Al O O O O Ge Ge O O Al O Ge O", "tags": "0010101011011011001010000001111001010101011010001010001011110011101010112121222212122121111211212112121222112222121121221121221221221121111212111111111111111111111111", "positions_angstrom": [[5.346, 7.885, 5.606], [6.791, 5.822, 6.006], [7.874, 9.539, 14.926], [0.037, 2.566, 6.822], [5.865, 5.043, 12.158], [3.437, 4.273, 8.24], [8.556, 5.545, 12.338], [1.665, 0.792, 5.853], [7.066, 6.312, 16.527], [7.073, 0.727, 10.609], [1.586, 2.216, 6.616], [7.299, 5.136, 10.012], [0.527, 10.145, 11.333], [2.336, 8.826, 7.352], [7.48, 10.142, 9.471], [1.691, 3.559, 9.945], [7.77, 0.373, 6.454], [4.191, 5.452, 5.982], [7.594, 3.132, 11.678], [1.474, 7.513, 7.828], [5.316, 1.868, 12.153], [8.383, 5.905, 6.276], [7.542, 0.557, 8.05], [5.347, 9.317, 7.802], [9.937, 8.491, 6.066], [5.214, 8.133, 8.917], [2.143, 9.734, 5.991], [0.777, 5.605, 11.63], [3.077, 2.99, 12.316], [4.044, 8.244, 9.959], [9.669, 9.284, 11.253], [5.153, 6.782, 8.001], [8.458, 3.424, 8.141], [3.24, 0.3, 11.67], [2.932, 2.97, 9.055], [2.16, 3.249, 15.008], [5.375, 6.476, 6.404], [3.757, 5.31, 13.88], [8.534, 5.994, 7.901], [3.544, 6.072, 11.205], [9.028, 3.075, 6.643], [7.35, 1.146, 13.328], [9.794, 4.508, 9.961], [8.937, 9.77, 6.155], [9.834, 7.687, 11.445], [9.098, 7.178, 5.529], [3.725, 9.862, 5.55], [1.899, 6.135, 7.049], [8.989, 9.643, 9.827], [8.52, 4.809, 9.011], [4.509, 5.84, 12.46], [2.922, 4.879, 6.81], [5.168, 9.394, 6.173], [10.449, 7.977, 7.52], [8.416, 0.055, 13.782], [0.84, 8.941, 5.287], [6.609, 8.72, 9.645], [0.351, 3.207, 12.245], [8.708, 9.668, 12.484], [0.555, 4.13, 10.936], [6.382, 10.398, 5.74], [2.355, 1.893, 8.002], [2.809, 7.452, 10.648], [4.004, 2.232, 9.973], [6.866, 1.696, 11.889], [8.192, 1.866, 5.946], [3.842, 1.812, 11.557], [2.261, 3.598, 6.018], [1.75, 7.241, 9.415], [8.988, 4.465, 5.791], [9.999, 6.348, 12.305], [7.355, 4.722, 11.586], [3.912, 2.435, 23.288], [6.614, 2.458, 18.091], [2.623, 4.188, 23.658], [2.543, 5.053, 15.972], [1.246, 4.187, 22.188], [0.124, 9.437, 21.892], [7.904, 5.93, 21.698], [7.898, 9.432, 21.697], [7.342, 5.206, 17.69], [3.909, 9.435, 23.289], [1.597, 0.87, 16.251], [5.377, 5.936, 21.89], [5.063, 7.685, 23.709], [6.746, 4.275, 19.994], [2.65, 9.435, 21.706], [5.464, 4.173, 18.166], [1.488, 7.49, 19.938], [0.303, 4.293, 18.404], [4.319, 1.301, 16.729], [7.868, 7.684, 23.65], [6.726, 0.739, 20.061], [2.318, 8.25, 11.934], [1.246, 7.688, 22.19], [9.31, 8.504, 18.725], [2.618, 0.685, 23.66], [2.975, 9.431, 19.565], [4.04, 7.71, 20.001], [3.914, 5.935, 23.286], [9.33, 0.678, 19.575], [6.498, 4.187, 22.183], [4.039, 0.83, 19.525], [10.309, 7.688, 23.713], [5.065, 4.186, 23.711], [2.62, 7.688, 23.662], [1.847, 2.589, 17.924], [4.843, 6.089, 18.379], [9.157, 9.435, 23.281], [2.654, 5.939, 21.705], [0.127, 2.437, 21.892], [5.373, 9.437, 21.893], [1.208, 9.222, 14.056], [9.159, 2.436, 23.282], [5.509, 0.617, 18.08], [0.437, 0.801, 18.076], [5.06, 0.686, 23.713], [2.824, 2.41, 19.7], [7.867, 0.688, 23.646], [10.307, 0.686, 23.71], [8.541, 8.926, 16.632], [4.658, 9.254, 18.251], [7.87, 4.188, 23.659], [6.867, 7.669, 19.935], [6.49, 0.687, 22.181], [7.901, 2.444, 21.698], [8.048, 9.654, 19.662], [0.13, 5.938, 21.897], [10.312, 4.185, 23.712], [1.513, 0.778, 20.009], [1.244, 0.687, 22.188], [9.159, 5.934, 23.284], [0.041, 7.76, 16.571], [9.692, 0.882, 14.347], [6.493, 7.687, 22.18], [1.506, 4.176, 20.068], [3.072, 5.953, 19.626], [7.299, 10.092, 17.806], [1.689, 1.034, 13.577], [2.652, 2.433, 21.706], [8.16, 5.782, 19.612], [5.374, 2.437, 21.893], [8.165, 2.408, 19.474], [2.037, 5.577, 17.924], [1.457, 9.36, 18.278], [5.037, 7.294, 13.199], [3.942, 3.89, 16.778], [0.723, 0.206, 14.864], [6.707, 7.696, 17.262], [2.862, 2.187, 16.327], [9.738, 2.573, 18.01], [5.445, 7.729, 18.727], [9.266, 4.118, 19.875], [1.689, 2.764, 13.291], [9.901, 10.33, 16.696], [9.933, 6.125, 18.626], [5.927, 5.782, 15.545], [3.356, 6.933, 15.903], [4.606, 6.675, 14.764], [1.882, 9.933, 12.443], [0.378, 4.945, 16.165], [10.464, 6.545, 13.87], [0.424, 7.777, 18.425], [4.079, 3.995, 19.61], [10.15, 6.41, 15.543], [8.396, 6.712, 15.701]]}, "structure_after_r2SCAN": {"cell_angstrom": [10.5, 10.5, 29.0], "elements": "O O O O O O O O Si O Si O O O Si O Si O O Si O Si O O Si Si Si O O O Si O O O Si O Si O O O Si O O O O O O O O Si Si Si Si O Si O O O O Si O O Si O Si O Si O O O Si Si Hf O O Hf Hf O O O O Hf O O O O O Hf O Hf O O O O Hf O O Hf O Hf O Hf O O O O O O Hf O O O O Hf Hf Hf O Hf O O Hf O O O Hf O Hf O O O Hf Hf O O Hf O Hf O O O Hf O Hf O O O O Ge O Al O Al O Al O O O O Ge Ge O O Al O Ge O", "tags": "0010101011011011001010000001111001010101011010001010001011110011101010112121222212122121111211212112121222112222121121221121221221221121111212111111111111111111111111", "positions_angstrom": [[5.346, 7.885, 5.606], [6.791, 5.822, 6.006], [7.076, 9.448, 14.766], [0.037, 2.566, 6.822], [5.754, 4.998, 12.105], [3.437, 4.273, 8.24], [8.409, 5.39, 12.362], [1.665, 0.792, 5.853], [6.308, 6.32, 16.496], [6.952, 0.636, 10.556], [1.586, 2.216, 6.616], [7.268, 5.119, 9.979], [0.312, 9.918, 11.615], [2.336, 8.826, 7.352], [7.464, 10.096, 9.43], [1.694, 3.607, 9.947], [7.77, 0.373, 6.454], [4.191, 5.452, 5.982], [7.402, 3.058, 11.546], [1.474, 7.513, 7.828], [5.222, 1.64, 12.231], [8.383, 5.905, 6.276], [7.542, 0.557, 8.05], [5.347, 9.317, 7.802], [9.937, 8.491, 6.066], [5.214, 8.133, 8.917], [2.143, 9.734, 5.991], [0.662, 5.426, 11.901], [2.908, 2.759, 12.43], [4.039, 8.245, 9.961], [9.498, 9.066, 11.264], [5.153, 6.782, 8.001], [8.458, 3.424, 8.141], [3.105, 0.168, 11.691], [2.932, 2.97, 9.055], [1.454, 3.266, 14.961], [5.375, 6.476, 6.404], [3.457, 5.046, 13.597], [8.534, 5.994, 7.901], [3.505, 5.975, 11.027], [9.028, 3.075, 6.643], [7.547, 1.104, 13.159], [9.819, 4.628, 9.937], [8.937, 9.77, 6.155], [9.738, 7.469, 11.319], [9.098, 7.178, 5.529], [3.725, 9.862, 5.55], [1.899, 6.135, 7.049], [8.966, 9.609, 9.845], [8.52, 4.809, 9.011], [4.349, 5.71, 12.363], [2.922, 4.879, 6.81], [5.168, 9.394, 6.173], [10.449, 7.977, 7.52], [8.091, -0.333, 13.681], [0.84, 8.941, 5.287], [6.63, 8.655, 9.612], [0.163, 2.987, 12.041], [8.359, 9.231, 12.413], [0.498, 4.085, 10.917], [6.382, 10.398, 5.74], [2.355, 1.893, 8.002], [2.809, 7.397, 10.576], [3.904, 2.18, 10.064], [6.767, 1.602, 11.823], [8.192, 1.866, 5.946], [3.737, 1.674, 11.621], [2.261, 3.598, 6.018], [1.709, 7.22, 9.404], [8.988, 4.465, 5.791], [9.814, 6.229, 12.331], [7.22, 4.646, 11.527], [3.002, 2.583, 23.256], [5.691, 2.582, 18.092], [1.713, 4.336, 23.626], [1.642, 5.034, 16.016], [0.337, 4.335, 22.156], [-0.785, 9.585, 21.86], [6.994, 6.078, 21.666], [6.989, 9.58, 21.665], [6.573, 5.301, 17.737], [2.999, 9.583, 23.257], [0.827, 0.842, 16.302], [4.468, 6.084, 21.858], [4.153, 7.833, 23.677], [5.861, 4.44, 19.982], [1.741, 9.583, 21.674], [4.615, 4.334, 18.137], [0.598, 7.638, 19.922], [-0.607, 4.412, 18.399], [3.521, 1.331, 16.58], [6.959, 7.832, 23.618], [5.793, 0.875, 20.043], [2.258, 8.096, 11.894], [0.336, 7.836, 22.158], [8.356, 8.52, 18.814], [1.708, 0.833, 23.628], [2.051, 9.547, 19.518], [3.141, 7.858, 19.987], [3.005, 6.083, 23.254], [8.413, 0.848, 19.644], [5.588, 4.334, 22.151], [3.098, 0.968, 19.43], [9.4, 7.836, 23.681], [4.155, 4.334, 23.679], [1.711, 7.836, 23.63], [0.936, 2.719, 17.863], [3.964, 6.238, 18.361], [8.248, 9.583, 23.249], [1.745, 6.087, 21.673], [-0.783, 2.585, 21.86], [4.464, 9.585, 21.861], [1.555, 9.084, 14.174], [8.249, 2.584, 23.25], [4.605, 0.725, 18.033], [-0.497, 0.935, 18.064], [4.151, 0.834, 23.681], [1.922, 2.57, 19.661], [6.958, 0.836, 23.614], [9.398, 0.834, 23.678], [7.627, 9.047, 16.563], [3.708, 9.354, 18.188], [6.96, 4.336, 23.627], [5.928, 7.811, 19.915], [5.581, 0.835, 22.149], [6.991, 2.592, 21.666], [7.153, 9.826, 19.621], [-0.78, 6.086, 21.865], [9.402, 4.332, 23.68], [0.603, 0.935, 19.983], [0.334, 0.835, 22.156], [8.249, 6.082, 23.252], [-0.936, 7.893, 16.556], [9.458, -0.079, 14.493], [5.583, 7.835, 22.148], [0.615, 4.295, 20.045], [2.216, 6.085, 19.614], [6.303, 10.117, 17.793], [1.352, 0.945, 13.586], [1.743, 2.581, 21.674], [7.312, 5.993, 19.589], [4.465, 2.585, 21.86], [7.251, 2.585, 19.47], [1.176, 5.713, 17.923], [0.486, 9.473, 18.269], [4.69, 7.128, 13.25], [3.058, 3.905, 16.865], [0.606, -0.064, 14.803], [5.92, 7.733, 17.177], [2.056, 2.228, 16.34], [8.814, 2.716, 18.029], [4.562, 7.872, 18.683], [8.372, 4.291, 19.875], [1.391, 2.648, 13.226], [8.732, 10.553, 16.962], [9.099, 6.245, 18.597], [5.084, 5.616, 15.741], [2.55, 6.707, 15.591], [3.934, 6.396, 14.625], [1.832, 9.73, 12.46], [-0.498, 5.032, 16.177], [10.01, 6.667, 13.926], [-0.514, 7.899, 18.441], [3.204, 4.139, 19.6], [9.324, 6.504, 15.497], [7.56, 6.598, 15.519]]}, "run_times": ["melt and quench of 2 cells with the learned potential PET-MAD, 64 runs (166 atoms): 2,075 to 5,449 s each on 4 vCPUs (AMD EPYC, Intel Xeon).", "r²SCAN relaxation, 128 runs (166 atoms): 101 to 726 s each on 16 vCPUs (AMD EPYC, Intel Xeon).", "HSE06 single point, 4 runs (166 atoms): 355 to 490 s each on 16 vCPUs (AMD EPYC)."]}